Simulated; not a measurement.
{"formula": "MgTe", "space_group": "P6_3mc", "property": "relaxed structure and ground state", "method": {"name": "r²SCAN-L", "program": "VASP 6.6.1", "in_general": "The crystal is relaxed with density functional theory in VASP, a plane-wave PAW code, using r²SCAN-L, a meta-GGA functional that takes the density's Laplacian in place of the orbitals' kinetic energy, with spin. DFT starts from a learned potential's guess (PET-MAD or PET-OMat) where that lies near the starting structure, and from the starting structure too where the guess goes far. A few collinear magnetic orders are tried wherever a moment survives, and the relaxation keeps the starting symmetry unless such an order lowers it. All this is at 0 K, for perfectly ordered crystals, without zero-point energy, spin–orbit coupling, a Hubbard U or long-range dispersion forces. VASP gives the energies, forces and stresses, and our own optimiser moves the atoms and the cell, with the stress corrected for the finite cutoff. With moments it converges badly in VASP at these settings. In our tests on 16 small magnets a tenth of its runs failed, and only four crystals had a result after four or more hours on 16 CPUs. Four elements that it doesn't take here converged in it to energies that seem too low by over 0.1 eV per atom, and a compound could do the same.", "caveats": ["Spin–orbit coupling, which is left out, may narrow this gap. In our tests on 257 tellurides, pooled over methods from PBE and r²SCAN to hybrids and G₀W₀, it took 0.2 eV off the gap in the median, and up to 0.6.", "In our tests this functional took one or more elements, which it isn't run on, to energies that seem too low by over 0.1 eV per atom. A compound could do the same."]}, "values": {"volume_Å3_per_atom": 33.34, "density_g_per_cm3": 3.78, "formation_energy_eV_per_atom": -1.008, "band_gap_eV": 3.02, "least_direct_gap_eV": 3.02, "magnetic_order": "none"}, "structure": {"cell": {"a": 4.56, "c": 7.406}, "sites": [["Mg", "2b", "1/3", "2/3", 0], ["Te", "2b", "1/3", "2/3", 0.3767]], "relaxed_in": "r²SCAN-L", "starting_structure": "a measured one from the Crystallography Open Database", "before_relaxation": {"space_group": "P6_3mc", "cell": {"a": 4.54, "c": 7.395}, "sites": [["Mg", "2b", "1/3", "2/3", 0], ["Te", "2b", "1/3", "2/3", 0.37]]}}, "measured": ["Measured at an unlisted temperature: a = 4.540 Å and c = 7.395 Å (Klemm and Wahl, Zeitschrift für anorganische und allgemeine Chemie 266, 289, 1951; COD 1538744). The relaxed volume is 1.0% larger. In the measured cell, the relaxed fractional coordinates put every atom within 0.03 Å of its measured place."], "notes_on_the_results": {"notes": ["Relaxed MgTe: space group P6_3mc, 4 atoms in the primitive cell, 33.34 Å³ per atom, 3.78 g/cm³", "Neighbours: Mg has 4 Te at 2.79 Å [MgTe₄ tetrahedron]. Te has 4 Mg at 2.79 Å.", "Formation energy: −1.008 eV per atom, from hcp Mg (space group P6_3/mmc) and trigonal Te (space group P3_121).", "Magnetism: no moments survive from a start with parallel spins.", "Band gap (r²SCAN-L): 3.02 eV, direct, at Γ. Spin–orbit coupling, which is left out, may narrow this gap. In our tests on 257 tellurides, pooled over methods from PBE and r²SCAN to hybrids and G₀W₀, it took 0.2 eV off the gap in the median, and up to 0.6."]}, "run_times": {"this_calculation": ["VASP, r²SCAN-L single point, 2 runs (4 atoms): 2.4 min (196 k-points) and 7.6 min (48 k-points, spin-polarised, light settings) on 4 vCPUs (AMD EPYC).", "The learned potential PET-OMat, finite-difference Hessian to precondition DFT's relaxation (4 atoms): 13 s on 4 vCPUs (Intel Xeon).", "VASP, r²SCAN-L relaxation (4 atoms, 48 k-points, 3 steps): 8.7 min on 4 vCPUs (AMD EPYC).", "VASP, r²SCAN-L single point with band energies (4 atoms, 75 k-points, bands at 63 k-points): 3.9 min on 4 vCPUs (AMD EPYC).", "Together these used 91 vCPU-minutes."]}}